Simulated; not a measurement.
{"material": "amorphous Er₀.₆Sc₀.₄O₁.₅ on InAlAs₂", "family": "amorphous insulators on silicon, germanium and other cubic channels", "design": {"channel": "InAlAs2", "host": "Er", "guest": "Sc", "share": 0.4, "nitrogen": 0}, "what": "one periodic stack of amorphous Er₀.₆Sc₀.₄O₁.₅ and InAlAs₂(001), with two interfaces", "formula": "Al24Er34In24Sc22As40O96", "method": "A stack is periodic, with two abrupt interfaces on InAlAs₂(001), and has no native oxide, interlayer, hydrogen or fixed charge. Both of the channel's faces end in Al and In. The insulator has just enough extra anions to take the electrons of the faces' cut bonds. The channel is an unstrained, ordered cell of eight atoms, and not a random alloy. The insulator was melted and quenched between the faces by the learned potential PET-MAD, with every mass set to 25 u, under restraints that keep the channel whole, its back bonds free of anions, the anions apart and the film unpolarised. Then r²SCAN relaxed it for up to about eight steps at one k-point, with the channel's inner planes held, and lined up the two sides by the potentials at their atoms. The insulator's edges are medians over 6 cells of the glass alone, which PET-MAD quenched and r²SCAN relaxed. They are from PBE0 with 1/ε∞ of exact exchange, in one snapshot of PET-MAD's zero-point and 300 K vibrations. The channel's edges are HSE06's at r²SCAN's lattice, with the valence edge raised as spin–orbit coupling raises r²SCAN's. The code is our DFT code, but for the channel's lattice and spin–orbit shift and the glass's ε∞, which are VASP's.", "check_against_measurements": {"summary": "This method failed its check, against internal photoemission from one group on 12 channels and photoemission from seven groups on silicon. Between channels, a change in the insulator's conduction edge over the channel's valence edge was 0.68 eV off (root mean square), where 0.5 was allowed and predicting no change gives 0.70. A change of insulator was 0.69 eV off for electrons, against 0.64, and 0.87 for holes, against 0.92. Without silica, both were about twice as far off as predicting no change. Against internal photoemission, the conduction edges of insulators other than silica lay 0.5 eV too low on silicon, on average, and 0.5 eV too high on germanium. Barriers for holes were 0.7 eV too high on average, and Al₂O₃'s and HfO₂'s on silicon 0.9 to 2.3 eV too high. Nine of the alloy channels weren't compared, SiGe among them. The channel's gap, which the barrier for electrons subtracts, is unchecked, as are the density, the permittivity and the bonds.", "properties": {}}, "known_limit": "Where our DFT code holds a lanthanide's 4f shell in the core, it uses pslibrary's PAW files with an added f projector. That projector was set by agreement with VASP, so a repeat in VASP isn't wholly independent.", "caveats": ["The potential feels no long-range field, and it sets where the ions near the interface end up, and so the interface's dipole. Melting eight pairs again in r²SCAN moved their mean barriers by up to 0.7 eV, and the standard errors leave that out.", "A stack has a gap if r²SCAN gives it over 0.3 eV at its one k-point. The others are averaged in, and the mean is unsound if they are the majority.", "The learned potential treated Er as Y. DFT has Er with its 4f shell in the core, so the edges leave out any 4f levels.", "By our own rule, a cell is partly crystallised if its cations' strongest Bragg peak is over half a perfect crystal's. Glassy ones have 0.15 to 0.4 of it, and some lie between.", "The hybrid's gaps of these glasses can miss those of real films by about 2 eV either way. Silica's is 9.9 eV against a measured 8.9 (Afanas'ev and Stesmans, 2000)."], "this_stack": {"electron_barrier_ev": 2.142, "hole_barrier_ev": 2.265, "r2scan_gap_at_one_k_point_ev": 1.371}, "mean_of_all_stacks": {"electron_barrier_ev": 1.791, "hole_barrier_ev": 2.616, "percent_with_a_gap": 100.0}, "partly_crystallised": false, "strongest_bragg_peak_of_the_cations": 0.454, "mean_atom_of_the_channel_faces": {"bonds_to_insulator_anions": 2.0, "bonds_to_insulator_cations": 0.188, "bonds_along_the_face": 0.0, "share_with_under_four_bonds": 0.062}, "largest_force_left_ev_angstrom": 0.105, "quench_ps": 13.8, "structure_from_learned_potential": {"lattice_angstrom": [[11.771, 0.0, 0.0], [0.0, 11.771, 0.0], [0.0, 0.0, 32.474]], "sites_fractional": [["Al", 0.0131, 0.0031, 0.4473], ["In", 0.2183, 0.2107, 0.4501], ["Al", 0.0011, 0.4729, 0.4521], ["In", 0.2827, 0.7705, 0.4518], ["Al", 0.4894, 0.9871, 0.4605], ["In", 0.7611, 0.2826, 0.4615], ["Al", 0.4981, 0.5219, 0.4786], ["In", 0.8059, 0.8046, 0.4397], ["As", 0.1149, 0.3617, 0.4042], ["As", 0.3888, 0.118, 0.4113], ["As", 0.1265, 0.8712, 0.4054], ["As", 0.3965, 0.6164, 0.4126], ["As", 0.6041, 0.3778, 0.4149], ["As", 0.8844, 0.1383, 0.4115], ["As", 0.6145, 0.8781, 0.4087], ["As", 0.902, 0.6254, 0.4073], ["Al", 0.9941, 0.2462, 0.3606], ["In", 0.2551, 0.0032, 0.3614], ["Al", 0.0078, 0.7516, 0.3609], ["In", 0.2545, 0.5027, 0.3641], ["Al", 0.5057, 0.2518, 0.3659], ["In", 0.7543, 0.0109, 0.3635], ["Al", 0.5012, 0.7455, 0.3633], ["In", 0.7441, 0.4949, 0.3664], ["As", 0.1142, 0.125, 0.3172], ["As", 0.3858, 0.375, 0.3172], ["As", 0.1142, 0.625, 0.3172], ["As", 0.3858, 0.875, 0.3172], ["As", 0.6142, 0.125, 0.3172], ["As", 0.8858, 0.375, 0.3172], ["As", 0.6142, 0.625, 0.3172], ["As", 0.8858, 0.875, 0.3172], ["Al", 0.0, 0.0, 0.2719], ["In", 0.25, 0.25, 0.2719], ["Al", 0.0, 0.5, 0.2719], ["In", 0.25, 0.75, 0.2719], ["Al", 0.5, 0.0, 0.2719], ["In", 0.75, 0.25, 0.2719], ["Al", 0.5, 0.5, 0.2719], ["In", 0.75, 0.75, 0.2719], ["As", 0.1142, 0.375, 0.2265], ["As", 0.3858, 0.125, 0.2265], ["As", 0.1142, 0.875, 0.2265], ["As", 0.3858, 0.625, 0.2265], ["As", 0.6142, 0.375, 0.2265], ["As", 0.8858, 0.125, 0.2265], ["As", 0.6142, 0.875, 0.2265], ["As", 0.8858, 0.625, 0.2265], ["Al", 0.0, 0.25, 0.1812], ["In", 0.25, 0.0, 0.1812], ["Al", 0.0, 0.75, 0.1812], ["In", 0.25, 0.5, 0.1812], ["Al", 0.5, 0.25, 0.1812], ["In", 0.75, 0.0, 0.1812], ["Al", 0.5, 0.75, 0.1812], ["In", 0.75, 0.5, 0.1812], ["As", 0.1142, 0.125, 0.1359], ["As", 0.3858, 0.375, 0.1359], ["As", 0.1142, 0.625, 0.1359], ["As", 0.3858, 0.875, 0.1359], ["As", 0.6142, 0.125, 0.1359], ["As", 0.8858, 0.375, 0.1359], ["As", 0.6142, 0.625, 0.1359], ["As", 0.8858, 0.875, 0.1359], ["Al", 0.0013, 0.9954, 0.0929], ["In", 0.2521, 0.2546, 0.09], ["Al", 0.003, 0.5039, 0.0899], ["In", 0.2489, 0.7503, 0.0875], ["Al", 0.4963, 0.0026, 0.09], ["In", 0.7406, 0.2587, 0.0919], ["Al", 0.4964, 0.5081, 0.0899], ["In", 0.7513, 0.7493, 0.089], ["As", 0.1264, 0.3919, 0.0446], ["As", 0.3986, 0.1392, 0.0411], ["As", 0.1044, 0.8763, 0.041], ["As", 0.393, 0.6365, 0.0402], ["As", 0.6109, 0.3851, 0.045], ["As", 0.884, 0.1255, 0.0537], ["As", 0.6062, 0.874, 0.0458], ["As", 0.9014, 0.6343, 0.0416], ["Al", 0.0076, 0.2457, 0.0128], ["In", 0.2188, 0.0465, 0.0126], ["Al", 0.9704, 0.7819, 0.9882], ["In", 0.2836, 0.4911, 0.995], ["Al", 0.4939, 0.2871, 0.9908], ["In", 0.7572, 0.9975, 0.01], ["Al", 0.5313, 0.7423, 0.9909], ["In", 0.7468, 0.5208, 0.004], ["Er", 0.3617, 0.3254, 0.5511], ["Er", 0.2487, 0.533, 0.6253], ["Sc", 0.6918, 0.8317, 0.5875], ["Er", 0.114, 0.4067, 0.8362], ["O", 0.9231, 0.8899, 0.7305], ["Sc", 0.078, 0.3552, 0.5372], ["O", 0.9873, 0.2598, 0.8119], ["Sc", 0.2, 0.3466, 0.7124], ["Er", 0.9127, 0.6069, 0.5902], ["Er", 0.8792, 0.226, 0.6767], ["Er", 0.798, 0.0216, 0.7528], ["O", 0.5468, 0.4866, 0.8851], ["O", 0.7183, 0.1442, 0.7069], ["O", 0.1931, 0.3206, 0.8947], ["O", 0.0748, 0.56, 0.8776], ["O", 0.2196, 0.2339, 0.811], ["O", 0.2865, 0.35, 0.6588], ["O", 0.2218, 0.7484, 0.5123], ["Er", 0.7868, 0.6057, 0.7644], ["Sc", 0.1109, 0.631, 0.5267], ["O", 0.225, 0.256, 0.5114], ["Sc", 0.4044, 0.0698, 0.6027], ["O", 0.0517, 0.3508, 0.6787], ["Sc", 0.001, 0.7949, 0.7784], ["O", 0.4561, 0.1278, 0.661], ["O", 0.0107, 0.1104, 0.6498], ["Sc", 0.7969, 0.5823, 0.4982], ["Er", 0.0549, 0.2262, 0.9234], ["O", 0.2402, 0.925, 0.6767], ["O", 0.9168, 0.6041, 0.6567], ["Er", 0.2632, 0.8642, 0.8054], ["Er", 0.291, 0.151, 0.8726], ["Sc", 0.0014, 0.5145, 0.7], ["O", 0.5227, 0.3885, 0.7885], ["Er", 0.6199, 0.2632, 0.7511], ["O", 0.7448, 0.885, 0.6504], ["O", 0.4101, 0.4664, 0.5993], ["Sc", 0.6226, 0.7478, 0.6706], ["O", 0.9078, 0.512, 0.8143], ["Er", 0.1558, 0.0765, 0.5435], ["O", 0.2897, 0.9437, 0.5749], ["Sc", 0.1685, 0.6725, 0.9076], ["O", 0.8396, 0.7393, 0.8057], ["Er", 0.5142, 0.0262, 0.8026], ["O", 0.5996, 0.234, 0.9602], ["Sc", 0.4849, 0.52, 0.7354], ["Er", 0.6308, 0.0359, 0.6576], ["Er", 0.1321, 0.2545, 0.6247], ["O", 0.7489, 0.3359, 0.8015], ["O", 0.4247, 0.8642, 0.4826], ["O", 0.7551, 0.4852, 0.9389], ["O", 0.9521, 0.1376, 0.7362], ["O", 0.7693, 0.1328, 0.6207], ["O", 0.8357, 0.3747, 0.6421], ["O", 0.5036, 0.631, 0.6848], ["Er", 0.7547, 0.8809, 0.8376], ["O", 0.0079, 0.8676, 0.6531], ["O", 0.6708, 0.1261, 0.7936], ["O", 0.3153, 0.7233, 0.6191], ["Er", 0.9157, 0.6456, 0.8601], ["O", 0.6247, 0.6322, 0.9802], ["O", 0.2664, 0.1661, 0.5917], ["O", 0.9195, 0.9117, 0.4723], ["O", 0.7522, 0.5309, 0.5529], ["O", 0.491, 0.2093, 0.5814], ["O", 0.5632, 0.0566, 0.497], ["Sc", 0.6404, 0.5987, 0.9177], ["Er", 0.0686, 0.9954, 0.702], ["O", 0.2744, 0.5675, 0.9364], ["Sc", 0.5802, 0.1066, 0.9144], ["O", 0.6306, 0.4142, 0.6119], ["O", 0.7521, 0.7625, 0.5014], ["O", 0.9554, 0.4359, 0.5659], ["O", 0.0897, 0.4408, 0.7593], ["O", 0.5242, 0.7955, 0.941], ["Er", 0.7687, 0.301, 0.9357], ["O", 0.1947, 0.1691, 0.7231], ["O", 0.1082, 0.1606, 0.9869], ["O", 0.7486, 0.2436, 0.5235], ["O", 0.8419, 0.4465, 0.7251], ["O", 0.8587, 0.9193, 0.8956], ["O", 0.8668, 0.0116, 0.8146], ["Sc", 0.8944, 0.7617, 0.6861], ["O", 0.3891, 0.3675, 0.9671], ["O", 0.4319, 0.2852, 0.857], ["O", 0.3274, 0.4295, 0.7449], ["O", 0.6345, 0.588, 0.4765], ["O", 0.0364, 0.9348, 0.565], ["O", 0.045, 0.761, 0.9421], ["Er", 0.7932, 0.349, 0.5775], ["O", 0.026, 0.7914, 0.8434], ["O", 0.108, 0.6508, 0.5888], ["O", 0.4445, 0.803, 0.8294], ["O", 0.6643, 0.6627, 0.6195], ["Er", 0.5171, 0.7682, 0.7716], ["O", 0.4176, 0.0662, 0.9169], ["O", 0.5601, 0.9796, 0.597], ["O", 0.6889, 0.0205, 0.9521], ["O", 0.287, 0.4638, 0.8313], ["Sc", 0.3617, 0.3311, 0.7969], ["O", 0.5749, 0.3954, 0.6991], ["Sc", 0.8981, 0.8456, 0.5307], ["O", 0.6013, 0.6045, 0.7695], ["O", 0.7435, 0.6837, 0.7046], ["O", 0.871, 0.4314, 0.4738], ["Er", 0.5661, 0.5533, 0.5718], ["O", 0.4522, 0.1687, 0.7603], ["O", 0.5138, 0.8773, 0.6847], ["Er", 0.3533, 0.0635, 0.7146], ["Er", 0.6497, 0.102, 0.5506], ["Er", 0.4803, 0.3287, 0.6419], ["Er", 0.0447, 0.9099, 0.8917], ["O", 0.7416, 0.7148, 0.8912], ["Er", 0.375, 0.7901, 0.551], ["Er", 0.1533, 0.837, 0.6118], ["O", 0.0997, 0.4896, 0.4922], ["Sc", 0.2182, 0.5807, 0.7532], ["Sc", 0.9064, 0.3785, 0.7783], ["O", 0.4446, 0.6367, 0.511], ["O", 0.0402, 0.2071, 0.5664], ["Sc", 0.5904, 0.3606, 0.8448], ["Sc", 0.5779, 0.7467, 0.4924], ["O", 0.6669, 0.2335, 0.8796], ["O", 0.9602, 0.6658, 0.7346], ["O", 0.6506, 0.8999, 0.7793], ["O", 0.9237, 0.2964, 0.9739], ["O", 0.4857, 0.4154, 0.5149], ["Er", 0.7197, 0.4981, 0.666], ["O", 0.1254, 0.0755, 0.8951], ["O", 0.7788, 0.9611, 0.5559], ["Er", 0.3606, 0.7717, 0.6858], ["O", 0.1771, 0.5653, 0.6914], ["O", 0.9497, 0.6716, 0.5206], ["O", 0.6057, 0.9664, 0.8724], ["O", 0.1157, 0.0742, 0.4759], ["Sc", 0.094, 0.1478, 0.7787], ["O", 0.1238, 0.9755, 0.7748], ["O", 0.391, 0.9215, 0.7575], ["O", 0.5633, 0.7649, 0.5539], ["O", 0.3681, 0.6654, 0.746], ["Sc", 0.736, 0.8676, 0.9298], ["Er", 0.8163, 0.1835, 0.8373], ["Er", 0.8992, 0.989, 0.6114], ["O", 0.8971, 0.2432, 0.8935], ["Er", 0.3566, 0.4318, 0.8953], ["O", 0.8413, 0.8513, 0.9808], ["O", 0.2387, 0.8165, 0.8854], ["O", 0.8585, 0.7835, 0.5873], ["Er", 0.4239, 0.8847, 0.8901], ["O", 0.1582, 0.7259, 0.777], ["O", 0.1901, 0.4024, 0.5794], ["O", 0.3502, 0.0093, 0.8382]]}, "structure_after_r2scan": {"lattice_angstrom": [[11.771, 0.0, 0.0], [0.0, 11.771, 0.0], [0.0, 0.0, 32.474]], "sites_fractional": [["Al", 0.0037, 0.001, 0.4493], ["In", 0.2075, 0.2117, 0.4538], ["Al", 0.9845, 0.4772, 0.4535], ["In", 0.272, 0.7734, 0.4537], ["Al", 0.4841, 0.9866, 0.4612], ["In", 0.7462, 0.2855, 0.4648], ["Al", 0.4719, 0.5255, 0.4821], ["In", 0.794, 0.8021, 0.4414], ["As", 0.1059, 0.3633, 0.407], ["As", 0.3808, 0.1219, 0.4138], ["As", 0.1191, 0.8722, 0.4062], ["As", 0.3883, 0.6203, 0.4139], ["As", 0.5977, 0.3778, 0.4143], ["As", 0.878, 0.1405, 0.4135], ["As", 0.6079, 0.879, 0.4086], ["As", 0.8936, 0.6273, 0.4074], ["Al", 0.992, 0.2451, 0.3619], ["In", 0.2534, 0.0025, 0.3629], ["Al", 0.0047, 0.7498, 0.3614], ["In", 0.2501, 0.499, 0.3659], ["Al", 0.5028, 0.2495, 0.3663], ["In", 0.7523, 0.01, 0.3646], ["Al", 0.4983, 0.7444, 0.3641], ["In", 0.7409, 0.4914, 0.3668], ["As", 0.1142, 0.125, 0.3172], ["As", 0.3858, 0.375, 0.3172], ["As", 0.1142, 0.625, 0.3172], ["As", 0.3858, 0.875, 0.3172], ["As", 0.6142, 0.125, 0.3172], ["As", 0.8858, 0.375, 0.3172], ["As", 0.6142, 0.625, 0.3172], ["As", 0.8858, 0.875, 0.3172], ["Al", 0.0, 0.0, 0.2719], ["In", 0.25, 0.25, 0.2719], ["Al", 0.0, 0.5, 0.2719], ["In", 0.25, 0.75, 0.2719], ["Al", 0.5, 0.0, 0.2719], ["In", 0.75, 0.25, 0.2719], ["Al", 0.5, 0.5, 0.2719], ["In", 0.75, 0.75, 0.2719], ["As", 0.1142, 0.375, 0.2265], ["As", 0.3858, 0.125, 0.2265], ["As", 0.1142, 0.875, 0.2265], ["As", 0.3858, 0.625, 0.2265], ["As", 0.6142, 0.375, 0.2265], ["As", 0.8858, 0.125, 0.2265], ["As", 0.6142, 0.875, 0.2265], ["As", 0.8858, 0.625, 0.2265], ["Al", 0.0, 0.25, 0.1812], ["In", 0.25, 0.0, 0.1812], ["Al", 0.0, 0.75, 0.1812], ["In", 0.25, 0.5, 0.1812], ["Al", 0.5, 0.25, 0.1812], ["In", 0.75, 0.0, 0.1812], ["Al", 0.5, 0.75, 0.1812], ["In", 0.75, 0.5, 0.1812], ["As", 0.1142, 0.125, 0.1359], ["As", 0.3858, 0.375, 0.1359], ["As", 0.1142, 0.625, 0.1359], ["As", 0.3858, 0.875, 0.1359], ["As", 0.6142, 0.125, 0.1359], ["As", 0.8858, 0.375, 0.1359], ["As", 0.6142, 0.625, 0.1359], ["As", 0.8858, 0.875, 0.1359], ["Al", 0.9989, 0.9969, 0.0912], ["In", 0.2503, 0.254, 0.0902], ["Al", 0.0025, 0.5021, 0.0896], ["In", 0.2526, 0.7477, 0.0871], ["Al", 0.497, 0.0015, 0.0894], ["In", 0.7419, 0.2573, 0.0906], ["Al", 0.4979, 0.5051, 0.0893], ["In", 0.7494, 0.7512, 0.0883], ["As", 0.1223, 0.3856, 0.0435], ["As", 0.3949, 0.1378, 0.0416], ["As", 0.11, 0.8767, 0.041], ["As", 0.3945, 0.6288, 0.0386], ["As", 0.6093, 0.3831, 0.0427], ["As", 0.8765, 0.1202, 0.0494], ["As", 0.601, 0.8717, 0.0434], ["As", 0.8977, 0.6306, 0.0414], ["Al", 0.0016, 0.2431, 0.0097], ["In", 0.219, 0.0472, 0.0081], ["Al", 0.9795, 0.7757, 0.9911], ["In", 0.2853, 0.4763, 0.9944], ["Al", 0.4941, 0.2719, 0.9902], ["In", 0.7473, 0.9932, 0.003], ["Al", 0.5195, 0.7419, 0.9875], ["In", 0.7375, 0.5272, 0.0015], ["Er", 0.3342, 0.333, 0.5535], ["Er", 0.2266, 0.539, 0.6261], ["Sc", 0.6707, 0.8408, 0.5903], ["Er", 0.1021, 0.403, 0.8364], ["O", 0.8988, 0.8999, 0.7284], ["Sc", 0.0513, 0.3584, 0.5398], ["O", 0.9623, 0.2692, 0.8126], ["Sc", 0.1772, 0.3525, 0.7116], ["Er", 0.897, 0.6117, 0.5916], ["Er", 0.8561, 0.2259, 0.6775], ["Er", 0.7752, 0.0247, 0.753], ["O", 0.5242, 0.4743, 0.8831], ["O", 0.6966, 0.1458, 0.7075], ["O", 0.1738, 0.3116, 0.8931], ["O", 0.0608, 0.5669, 0.8726], ["O", 0.1954, 0.2334, 0.8105], ["O", 0.2634, 0.3557, 0.658], ["O", 0.2101, 0.7489, 0.514], ["Er", 0.7677, 0.6262, 0.7656], ["Sc", 0.0938, 0.6354, 0.5287], ["O", 0.1994, 0.2564, 0.515], ["Sc", 0.3839, 0.0792, 0.6043], ["O", 0.0246, 0.3508, 0.6802], ["Sc", 0.9876, 0.8105, 0.7743], ["O", 0.4341, 0.1368, 0.6623], ["O", 0.9871, 0.1154, 0.6503], ["Sc", 0.7763, 0.5825, 0.5022], ["Er", 0.0393, 0.214, 0.921], ["O", 0.2177, 0.9331, 0.6754], ["O", 0.8892, 0.6056, 0.657], ["Er", 0.2356, 0.8642, 0.8037], ["Er", 0.2742, 0.1438, 0.8711], ["Sc", 0.9736, 0.5174, 0.7009], ["O", 0.5004, 0.3856, 0.7876], ["Er", 0.5949, 0.2605, 0.7507], ["O", 0.7229, 0.8975, 0.6509], ["O", 0.3881, 0.4753, 0.5998], ["Sc", 0.5983, 0.7614, 0.6738], ["O", 0.8675, 0.5316, 0.8158], ["Er", 0.1352, 0.0816, 0.5463], ["O", 0.2691, 0.9483, 0.5755], ["Sc", 0.1613, 0.6578, 0.9091], ["O", 0.8326, 0.76, 0.8051], ["Er", 0.4928, 0.0219, 0.8015], ["O", 0.6006, 0.2033, 0.9631], ["Sc", 0.4638, 0.5198, 0.739], ["Er", 0.6088, 0.0457, 0.6577], ["Er", 0.1088, 0.2593, 0.626], ["O", 0.7239, 0.3332, 0.802], ["O", 0.4148, 0.8645, 0.4832], ["O", 0.7286, 0.4668, 0.9396], ["O", 0.9271, 0.1382, 0.7364], ["O", 0.7483, 0.14, 0.6213], ["O", 0.8056, 0.3776, 0.6474], ["O", 0.4823, 0.6483, 0.6897], ["Er", 0.7315, 0.8861, 0.8381], ["O", 0.9881, 0.8741, 0.6529], ["O", 0.6453, 0.1261, 0.7927], ["O", 0.2934, 0.7304, 0.6217], ["Er", 0.9074, 0.6688, 0.8572], ["O", 0.6412, 0.6628, 0.9728], ["O", 0.2418, 0.1699, 0.5941], ["O", 0.9086, 0.9085, 0.4733], ["O", 0.7288, 0.5395, 0.5577], ["O", 0.4661, 0.2218, 0.583], ["O", 0.56, 0.0546, 0.4977], ["Sc", 0.6245, 0.5814, 0.9143], ["Er", 0.0466, 0.0022, 0.7012], ["O", 0.2619, 0.5451, 0.9355], ["Sc", 0.568, 0.0887, 0.9117], ["O", 0.6063, 0.4274, 0.6156], ["O", 0.7341, 0.7618, 0.5017], ["O", 0.9272, 0.4372, 0.5694], ["O", 0.0658, 0.4505, 0.7624], ["O", 0.4725, 0.7835, 0.94], ["Er", 0.7561, 0.2859, 0.9363], ["O", 0.1728, 0.1721, 0.7216], ["O", 0.1012, 0.1571, 0.9832], ["O", 0.7272, 0.2547, 0.5275], ["O", 0.8166, 0.4647, 0.7288], ["O", 0.8653, 0.8602, 0.8902], ["O", 0.8374, 0.0158, 0.8157], ["Sc", 0.8724, 0.7676, 0.6853], ["O", 0.3929, 0.3551, 0.965], ["O", 0.4126, 0.2723, 0.855], ["O", 0.3041, 0.4281, 0.7453], ["O", 0.613, 0.5828, 0.4809], ["O", 0.0158, 0.9399, 0.5672], ["O", 0.0435, 0.7478, 0.9435], ["Er", 0.7639, 0.3585, 0.5828], ["O", 0.0432, 0.8063, 0.8357], ["O", 0.0878, 0.6552, 0.5906], ["O", 0.4081, 0.7963, 0.8296], ["O", 0.635, 0.6765, 0.6226], ["Er", 0.4895, 0.762, 0.7751], ["O", 0.401, 0.0613, 0.9148], ["O", 0.5419, 0.9938, 0.5972], ["O", 0.6852, 0.9799, 0.9424], ["O", 0.2734, 0.4551, 0.8331], ["Sc", 0.3404, 0.325, 0.7959], ["O", 0.5511, 0.4007, 0.6999], ["Sc", 0.8803, 0.8498, 0.5332], ["O", 0.5842, 0.6072, 0.7716], ["O", 0.7225, 0.6935, 0.7053], ["O", 0.854, 0.4353, 0.475], ["Er", 0.547, 0.5701, 0.5787], ["O", 0.4303, 0.1653, 0.7592], ["O", 0.4866, 0.8929, 0.6814], ["Er", 0.3308, 0.0654, 0.7141], ["Er", 0.6349, 0.1069, 0.5523], ["Er", 0.4562, 0.3375, 0.6428], ["Er", 0.0519, 0.8952, 0.8921], ["O", 0.7246, 0.6938, 0.8881], ["Er", 0.3556, 0.7946, 0.5543], ["Er", 0.1378, 0.8457, 0.6144], ["O", 0.0784, 0.4929, 0.4949], ["Sc", 0.1934, 0.5843, 0.7516], ["Sc", 0.8777, 0.3949, 0.7823], ["O", 0.4295, 0.6369, 0.5172], ["O", 0.0196, 0.2099, 0.5688], ["Sc", 0.5706, 0.3496, 0.8437], ["Sc", 0.5599, 0.7466, 0.4959], ["O", 0.6504, 0.2271, 0.8804], ["O", 0.939, 0.6747, 0.7334], ["O", 0.6259, 0.8943, 0.78], ["O", 0.9179, 0.2936, 0.9704], ["O", 0.4324, 0.4044, 0.5066], ["Er", 0.6965, 0.5054, 0.6706], ["O", 0.1132, 0.0654, 0.8941], ["O", 0.7614, 0.9671, 0.5574], ["Er", 0.3396, 0.7838, 0.6904], ["O", 0.1524, 0.5573, 0.6909], ["O", 0.9311, 0.6742, 0.5234], ["O", 0.5726, 0.9698, 0.8643], ["O", 0.1056, 0.0715, 0.4784], ["Sc", 0.0691, 0.1521, 0.7774], ["O", 0.0997, 0.9811, 0.7711], ["O", 0.3658, 0.9118, 0.7541], ["O", 0.5426, 0.7757, 0.5563], ["O", 0.3491, 0.6585, 0.7491], ["Sc", 0.7537, 0.8239, 0.9326], ["Er", 0.7959, 0.1863, 0.8363], ["Er", 0.8794, 0.9938, 0.6128], ["O", 0.8763, 0.2133, 0.8948], ["Er", 0.3422, 0.4166, 0.8944], ["O", 0.8545, 0.8502, 0.982], ["O", 0.2226, 0.8109, 0.8902], ["O", 0.8351, 0.7857, 0.5889], ["Er", 0.3988, 0.8802, 0.889], ["O", 0.1444, 0.7436, 0.7634], ["O", 0.1644, 0.409, 0.5815], ["O", 0.3254, 0.0062, 0.8351]]}, "definitions": "The barrier for holes is the channel's valence edge less the insulator's, and that for electrons is the insulator's conduction edge less the channel's. By our own rule, the glass's valence edge passes over one filled level for every 20 anions, which in oxides usually puts it 0.2 to 0.7 eV under the highest, and with nitrogen can put it further. Its conduction edge passes over up to as many empty levels that are spread over fewer than ten atoms.", "run_times": ["r²SCAN and HSE06 on the channel's crystal in our DFT code (8 atoms): 322 s on 16 vCPUs (Intel Xeon).", "melt, quench and vibrations of the glass with PET-MAD, 6 runs (100 atoms): 1,440 to 1,552 s each on 4 vCPUs (AMD EPYC).", "r²SCAN relaxation of the glass in our DFT code, 6 runs (100 atoms): 125 to 453 s each on 16 vCPUs (AMD EPYC, Intel Xeon).", "levels of the glass in our DFT code, once with HSE06 and twice with dielectric-dependent PBE0, 6 runs (100 atoms): 222 to 669 s each on 16 vCPUs (AMD EPYC, Intel Xeon).", "melt and quench of the insulator on the channel with PET-MAD, 10 runs (240 atoms): 545 to 1,238 s each on 16 vCPUs (AMD EPYC, Intel Xeon).", "r²SCAN relaxation of the stack in our DFT code, 10 runs (240 atoms): 310 to 1,256 s each on 16 vCPUs (Intel Xeon)."]}